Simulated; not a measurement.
{"formula": "CaZrS3", "space_group": "Pnma", "property": "point defect", "of": {"defect": "F on S's site", "site": ["S", "4c", 0.4648, 0.25, 0.6253]}, "method": {"name": "HSE06 supercell at one k-point, with the atoms held where r²SCAN left them after a search in PBEsol, and corrected for its size", "program": "VASP 6.6.1, with our DFT code for the band gap and the permittivities, and pydefect 0.10.1 for the correction"}, "notes": ["Charges from +1 to −1 were calculated, in a supercell of 60 atoms whose images lie 9.6 Å apart. There, at one mean-value k-point, away from Γ, VASP relaxed twelve defect structures with PBEsol, and then, with r²SCAN, the best at each charge that the defect held. A relaxation stops, often at its first step in the second functional, once it is predicted to gain under 4 meV more in the first or 8 meV in the second, and that gain is counted. One that runs out of steps may have up to 50 meV left. The size correction (after Kumagai and Oba) uses a static permittivity of 45 to 46 by axis. Of two sites it is on the one that is lowest at a charge of +1, by 0.10 eV in PBEsol. Its other charges were started only there, and on another site its levels may differ.", "Only the nearest neighbours are listed, so longer bonds may be left out.", "A shallow level's depth isn't the hybrid's own, since the model takes its mass and permittivity from the study in r²SCAN.", "The remaining notes are on the crystal's structure and ground state.", "The gap in r²SCAN is typically 20 to 30% too narrow, by our tests."], "caution": "Some of these results are doubtful; see the notes after them.", "values": {"host_band_gap_eV": 2.03, "stable_charges": [1, 0], "transition_levels": [{"charges": "+1/0", "above_valence_band_eV": 2.03, "below_conduction_band_eV": 0.0, "kind": "shallow donor"}]}, "structure": {"cell": {"a": 7.056, "b": 9.623, "c": 6.556}, "sites": [["Ca", "4c", 0.0921, 0.25, 0.4671], ["Zr", "4a", 0, 0, 0], ["S", "4c", 0.4648, 0.25, 0.6253], ["S", "8d", 0.1904, 0.5635, 0.683]], "relaxed_in": "r²SCAN", "starting_structure": "a calculated one from the Materials Project"}, "ground_state": {"method": "r²SCAN", "program": "our DFT code", "energy_above_hull_meV_per_atom": 29, "magnetic_order": "none"}, "notes_on_the_results": {"notes": ["VASP then ran HSE06 on two of the defect's structures and on the perfect cell, with the atoms held. Those are the states that were stable in r²SCAN or might become so, and the hybrid hasn't tested any other charge. The valence-band top is the perfect cell's highest level, moved by r²SCAN's step from its k-point to the true top, and the gap of 2.0 eV is HSE06's by our DFT code.", "As the Fermi level rises through the gap, the defect's charge goes from +1 to 0. (+1/0) is shallow: no deeper state of its electron was found, and a hydrogen-like model with a calculated band mass of 0.53 free-electron masses binds it by under 0.01 eV. No negative state was found to be stable in the gap.", "Counting from the valence-band top, the study from r²SCAN's energies, in the same gap, has (+1/0) shallow, under 0.01 eV from the conduction-band bottom by a hydrogen-like model.", "At a charge of +1, it has 1 Zr at 2.18 Å and 2 Ca at 2.56 to 2.58 Å, where S had 2 Zr at 2.55 Å and 2 Ca at 2.82 Å (of which 1 Zr is now 3.29 Å away), and lies 0.5 Å off the site.", "In HSE06 some of the charge is in a band at a charge of 0, so that state is left out.", "At a charge of −1 the extra electrons spread widely from each of the search's usual starting structures that settled in PBEsol, whose conduction band lies too low. So four distorted starting structures were relaxed again at a k-point where that band lies 0.21 eV higher. None gave a settled structure with those electrons localised in the gap. A DX centre isn't ruled out.", "These further numbers aren't settled. A state at a charge of 0 isn't counted, since some of the charge is in a band. If it is counted, then by HSE06's own states, at +1 and 0, (+1/0) lies 0.23 eV inside the conduction band. The energy of so spread an electron depends on the cell. At its one k-point, the perfect crystal's lowest empty level lies 0.38 eV above the conduction-band bottom, and the electron gains up to 0.10 eV by exchange with itself."], "on_the_method": {"known_error": "Twenty donors' levels were 0.13 eV from measured ones on average, but the eight deeper than 0.1 eV were 0.3 off and the worst 1.2."}}, "run_times": {"this_property": ["Our DFT code, r²SCAN single point (20 atoms, 24 k-points): 12 s on 4 vCPUs (AMD EPYC).", "Our DFT code, HSE06 single point with band energies (20 atoms, 24 k-points, bands at 5 k-points): 3.0 min on 16 vCPUs (AMD EPYC).", "Our DFT code, r²SCAN single point with band energies (20 atoms, 54 k-points, bands at 4 k-points): 20 s on 4 vCPUs (AMD EPYC).", "Our DFT code, r²SCAN DFPT Γ-point phonons, permittivity and Born charges with their ground state (20 atoms, 36 k-points, 210-point k-mesh for the density and further k-points of its own for the field's response): 2.6 min on 16 vCPUs (AMD EPYC).", "pydefect, finite-size charge corrections, 12 runs: 2 s each on 4 vCPUs, summing to 24 s.", "Its runs, timed or not, include those on the perfect crystal, and the semilocal search for the defect's structures."]}}